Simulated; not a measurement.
{"title": "PF₃ breaking its P–F bond, on bare monoclinic HfO₂(-111)", "sort": "an etchant's dissociation", "process": "chemical etching, by neutral molecules or atoms in a vacuum, with no ions, light or solvent", "equation": "the surface + PF₃(g) → F (on 1 Hf) + PF₂ (on 2 Hf and 1 O)", "notation": "A star marks an atom that is bound to the rest of the solid, a dot a dangling bond, and (g) one molecule or atom in the gas.", "surface": "bare monoclinic HfO₂(-111).", "molecules": ["PF₃, phosphorus trifluoride"], "series": [{"series": "A molecule breaks one of its bonds on a bare surface (the surface: bare monoclinic HfO₂(-111))", "what_changes": "the etchant", "here": "PF₃"}, {"series": "A molecule breaks one of its bonds on a bare surface (the etchant: PF₃)", "what_changes": "the surface and its site", "here": "bare monoclinic HfO₂(-111)"}], "method": {"slab": "The slab was cut from the bulk crystal, with 3 trilayers, of which the lowest is held. Its back is bare and relaxed. For this record DFT relaxed all but the 36 held atoms of the slab's 108 (Hf₃₆O₇₂), in a periodic cell of 11.87 by 12.09 Å at 114° (1.31 nm²) that is 25 Å high.", "dft": "Plane-wave PAW DFT, with a cutoff of 570 eV (around which the plane waves fade out), the Γ point alone, Gaussian smearing of 0.01 eV and a dipole correction. Each gas is one molecule in a box, at the same cutoff. Structures were converged on r²SCAN+rVV10's own forces, to 0.03 eV/Å unless a doubt says otherwise, by our optimiser, in which a learned potential only chooses the next point. Each energy is then a single point with a search for lower electronic states, magnetic ones included. The values in HSE06-D3(BJ), rev-vdW-DF2, RPBE and ωB97M-V are such single points on r²SCAN+rVV10's structures, and not those methods' own minima or saddles. RPBE has no dispersion term, so can put a state that dispersion binds, as it does a large adsorbed molecule, far too high.", "search": "Paths were searched with the potential PET-MAD (PET-MAD-S 1.6, learned from r²SCAN without spin), with D3(BJ) added. From 15 choices of reacting atoms it relaxed 112 poses with the bonds half made, tried to climb from 18 of them to saddles, and drove the bonds from 10 other starts, and found 9 paths, repeats included. 4 of the lowest paths were then tried in DFT. The record gives one that runs downhill from the gas if there is one, and otherwise the lowest, preferring those without side reactions. Each saddle has a negative curvature in DFT, and was followed down on both sides. A lower path, or another reaction altogether, may exist. Any barrier between the gas and the path's start wasn't searched for in DFT. Beside those counts, a second search from 40 new starts, with another learned potential, offered DFT two further paths. The path that is given came from it. The lowest product was sought from poses of the whole gas, and then by 666 relaxations in another learned potential, with the fragments set down at random sites or as in like cases' products. DFT relaxed 5 of the forms that those searches gave. The times that are listed leave out those searches' runs on the potentials.", "zero_point_terms": "They are harmonic, from the vibrations of 13 atoms at and around the reacting bonds, with all the others held.", "warnings": "The optimiser's points go through the program's interface for dynamics, which can warn of a trajectory's energy whenever the search jumps to an unrelated structure. A real change of electronic state at a given structure shows against its single point, and is then listed as a doubt."}, "known_errors": ["This sort of step hasn't been checked against measurements. Where 17 saddles from the same search were set against experiments, mostly for small molecules on silicon and metals, r²SCAN+rVV10's energy from the gas was off by 0.38 eV on average (70% of their mean size), and too low in 16.", "In a random 44 steps with a whole barrier, a harder search from another seed moved that by a mean 0.04 eV (3%), and lowered no highest saddle by over 0.05 eV, but in two it found only a barrier 0.3 or 0.5 eV (5 or 48%) higher. Of eight with a partial or stray path, it lowered one by 1.05 eV (75% of those barriers' mean). Of 11 with no barrier, it gave a saddle in one. ", "Energies are electronic ones, extrapolated to no smearing, with no zero-point, thermal or entropy terms and no spin–orbit coupling. They hold for this slab and coverage, and the slab's size wasn't varied for this case.", "The usual search tries only some starts, at nearby pairs of sites, so for a dissociation it can miss a much easier route, such as an attack from another side or by a farther atom."], "doubts": ["Some of these results are doubtful; see the notes after them."], "reacting_bonds": {"mechanism_searched": "One P–F bond parts. The halves were drawn towards open atoms of the surface, but are free to end anywhere, or to part further.", "site_and_mechanism": "with F drawn to Hf and P to O", "bonds_to_break": ["F110–P109"], "pairs_that_the_search_drew_together": ["Hf91–F110", "O101–P109"]}, "outcome": "One saddle was found on the path. The lowest product found with no other bond of the gas parted is F (on 2 Hf) + PF₂ (on 1 Hf and 1 O).", "values": [{"quantity": "barrier, for a later part of the step"}, {"quantity": "saddle's energy from the gas, for a later part of the step"}, {"quantity": "reverse barrier, for a part of the step"}, {"quantity": "largest rise"}, {"quantity": "adsorption energy, as an adduct", "definition": "The energy of the path's start less that of the reactants apart. It's negative where the gas binds, and includes the adduct's new bond (O101–P109 at 1.62 Å). Only places near the reacting sites were searched.", "eV": {"HSE06-D3(BJ)": -1.38, "rev-vdW-DF2": -1.12, "RPBE": 0.04, "ωB97M-V": -1.43}, "zero_point_term_to_add_eV": {"r²SCAN+rVV10": 0.03}}, {"quantity": "adsorption energy with no adduct", "definition": "The energy of the adsorbed complex less that of the reactants apart. That is the lowest state found in which the gas has formed no such bond. This case's series take this value.", "eV": {"r²SCAN+rVV10": -0.69}}, {"quantity": "reaction energy", "definition": "The energy of the path's end less that of the reactants apart. It's negative where the step releases energy. The product is the minimum in which this path ends, and may not be the lowest.", "eV": {"HSE06-D3(BJ)": -1.41, "rev-vdW-DF2": -1.14, "RPBE": -0.17, "ωB97M-V": -1.45}, "zero_point_term_to_add_eV": {"r²SCAN+rVV10": 0.03}}, {"quantity": "reaction energy to the lowest product found", "definition": "The energy of the same bond's splitting, to the lowest product of a separate search over sites and conformers, which a learned potential proposed and DFT relaxed. No path to that product was calculated. This case's series take this value. In it P109 is bonded to O108, F112 and F111; F110 is bonded to Hf88 and Hf98.", "eV": {"r²SCAN+rVV10": -2.5, "HSE06-D3(BJ)": -2.37, "rev-vdW-DF2": -2.11, "RPBE": -1.12, "ωB97M-V": -2.57}, "agreement": "The slab's 4 methods with dispersion agree on the sign, and span 0.46 eV, or 18% of r²SCAN+rVV10's value. RPBE, without dispersion, has the same sign as r²SCAN+rVV10."}], "states": {"about": "All of these are r²SCAN+rVV10's, unless a key names another method. An atom's number is its place in the cell, and a bonded neighbour is any atom within about 1.3 times the sum of the covalent radii, which at a saddle can be a mere contact. Energies count from the surface before the step, with any arriving gas far away. An imaginary wavenumber is from DFT's curvature along a direction that the optimiser's model gave, so its size is a lower limit. A slab's gap and edges are those of the whole thin slab at its k-points, surface states and underside included, so they aren't the material's own. Where a molecule has no bound empty level, its LUMO is a state of its box. The dipole is the whole cell's, and is positive where its positive end is on top.", "in_order": [{"state": "the surface before the step", "is": "a minimum", "bonded_neighbours_Å": {"Hf91": "O70 2.00, O103 2.07, O87 2.10, O94 2.15, O101 2.23, O79 2.23", "O101": "Hf88 2.11, Hf91 2.23, Hf98 2.25"}, "bader_charges_e": {"Hf91": 2.69, "O101": -1.39}, "gap_eV": {"r²SCAN+rVV10": 4.56, "HSE06-D3(BJ)": 5.67}, "band_edges_from_the_vacuum_eV": {"r²SCAN+rVV10": {"highest_filled": -6.86, "lowest_empty": -2.3}, "HSE06-D3(BJ)": {"highest_filled": -7.54, "lowest_empty": -1.87}}, "dipole_e_Å": 0.0}, {"state": "the arriving gas", "is": "a molecule of PF₃", "lengths_Å": {"F110–P109": 1.57}, "bonded_neighbours_Å": {"P109": "F110 1.57, F112 1.57, F111 1.57", "F110": "P109 1.57"}, "bader_charges_e": {"P109": 2.46, "F110": -0.82}, "homo_lumo_gap_eV": {"r²SCAN+rVV10": 7.1, "HSE06-D3(BJ)": 8.03}}, {"state": "the adsorbed complex", "is": "a minimum off the path, the lowest that was found with the gas whole, which may lie at another site", "energy_eV": -0.69, "lengths_Å": {"F110–P109": 1.64, "F110–Hf93": 2.41, "P109–O107": 2.75}, "other_bonds_since_the_reactants": "Hf93–F110 formed"}, {"state": "the path's start", "is": "a minimum", "lengths_Å": {"F110–P109": 1.8, "Hf91–F110": 2.23, "O101–P109": 1.62}, "bonded_neighbours_Å": {"Hf91": "O70 2.03, O94 2.05, O103 2.07, O87 2.11, O79 2.25, O101 2.29, F110 2.23", "O101": "P109 1.62, Hf91 2.29, Hf98 2.38, Hf88 2.43", "P109": "O101 1.62, F111 1.69, F110 1.80, F112 1.90", "F110": "P109 1.80, Hf91 2.23"}, "bader_charges_e": {"Hf91": 2.73, "O101": -1.51, "P109": 2.33, "F110": -0.8, "sum over the atoms from the gas": -0.05}, "gap_eV": {"r²SCAN+rVV10": 4.52, "HSE06-D3(BJ)": 5.66}, "dipole_e_Å": -0.15, "other_bonds_since_the_reactants": "Hf88–F111 and Hf98–F112 formed"}, {"state": "the saddle", "is": "a saddle", "energy_eV": -1.42, "lengths_Å": {"F110–P109": 2.21, "Hf91–F110": 2.03, "O101–P109": 1.6}, "imaginary_wavenumber_per_cm": 76, "bonded_neighbours_Å": {"Hf91": "F110 2.03, O94 2.05, O103 2.07, O87 2.11, O70 2.12, O79 2.25, O101 2.38", "O101": "P109 1.60, Hf91 2.38, Hf88 2.38, Hf98 2.39", "P109": "O101 1.60, F111 1.69, F112 1.71, F110 2.21", "F110": "Hf91 2.03, P109 2.21"}, "bader_charges_e": {"Hf91": 2.75, "O101": -1.53, "P109": 2.35, "F110": -0.74, "sum over the atoms from the gas": -0.03}, "gap_eV": {"r²SCAN+rVV10": 4.5, "HSE06-D3(BJ)": 5.64}, "dipole_e_Å": -0.13, "other_bonds_since_the_reactants": "Hf88–F111 and Hf98–F112 formed"}, {"state": "the path's end", "is": "a minimum", "lengths_Å": {"F110–P109": 2.62, "Hf91–F110": 1.96, "O101–P109": 1.59}, "bonded_neighbours_Å": {"Hf91": "F110 1.96, O94 2.05, O103 2.07, O87 2.11, O70 2.18, O79 2.27, O101 2.48", "O101": "P109 1.59, Hf88 2.31, Hf98 2.48, Hf91 2.48", "P109": "O101 1.59, F112 1.64, F111 1.68", "F110": "Hf91 1.96"}, "bader_charges_e": {"Hf91": 2.75, "O101": -1.53, "P109": 2.4, "F110": -0.74, "sum over the atoms from the gas": 0.0}, "gap_eV": {"r²SCAN+rVV10": 4.49, "HSE06-D3(BJ)": 5.63}, "dipole_e_Å": -0.1, "other_bonds_since_the_reactants": "Hf88–F111 and Hf98–F112 formed"}]}, "structures": {"about": "Positions in Å of the reacting groups and the atoms that hold them, with the vacuum along +z. The minima and saddles are r²SCAN+rVV10's. The slab is periodic in its plane, so two bonded atoms may be printed a cell apart.", "the path's start": "O70 4.51 2.86 11.65; O79 2.50 3.71 12.93; O87 6.50 3.75 13.71; Hf88 1.93 5.70 13.39; Hf91 4.51 3.04 13.67; O94 5.72 1.39 13.80; Hf98 5.11 7.33 13.91; O101 4.13 5.20 14.30; O103 3.26 1.50 14.25; P109 3.91 5.22 15.91; F110 3.97 3.42 15.80; F111 2.23 5.22 15.71; F112 3.83 7.09 15.65", "the saddle": "O70 4.51 2.85 11.65; O79 2.51 3.72 12.97; O87 6.49 3.77 13.66; Hf88 1.91 5.70 13.38; Hf91 4.51 3.04 13.77; O94 5.72 1.39 13.78; Hf98 5.14 7.35 13.87; O101 4.03 5.29 14.38; O103 3.23 1.48 14.26; P109 3.85 5.42 15.97; F110 4.40 3.29 15.78; F111 2.17 5.41 15.79; F112 3.91 7.12 15.83", "the path's end": "O70 4.50 2.84 11.65; O79 2.53 3.74 12.97; O87 6.48 3.78 13.55; Hf88 1.89 5.73 13.36; Hf91 4.52 3.06 13.83; O94 5.72 1.39 13.77; Hf98 5.15 7.34 13.87; O101 3.83 5.34 14.53; O103 3.23 1.51 14.31; P109 3.57 5.56 16.08; F110 4.80 3.28 15.75; F111 1.99 6.06 15.79; F112 4.15 7.10 16.10"}, "notes_on_the_results": {"doubts": ["The path starts from an adduct, with O101–P109 formed already. No saddle was located for that, and any adsorption energy may be an adduct's."]}, "run_times": ["search for the step's paths with the learned potential PET-MAD and D3(BJ) (112 atoms): 2,130 s on 16 vCPUs (Intel Xeon).", "starts for a second search with the learned potential PET-MAD and D3(BJ) (112 atoms): 436 s on 8 vCPUs (AMD EPYC).", "searches for saddles and their ends with a learned potential, and not DFT (112 atoms): 175 s on one shared H100.", "single points on a second search's paths with the learned potential PET-MAD and D3(BJ) (112 atoms): 131 s on 4 vCPUs (AMD EPYC).", "r²SCAN+rVV10 relaxation, with the learned potential PET-MAD choosing the steps, 9 runs (108 to 112 atoms): 39 to 125 s each on 16 vCPUs (AMD EPYC, AMD EPYC 9755, Intel Xeon 6975P-C).", "r²SCAN+rVV10 single point, with a search for lower electronic states, 12 runs (108 to 112 atoms): 88 to 296 s each on 16 vCPUs (AMD EPYC, AMD EPYC 9755, Intel Xeon 6975P-C).", "r²SCAN+rVV10 relaxation of a molecule in the DFT code, with the learned potential PET-MAD choosing the steps (4 atoms): 31 s on 8 vCPUs (AMD EPYC).", "r²SCAN+rVV10 single point of a molecule in the DFT code, with a search for lower electronic states (4 atoms): 29 s on 8 vCPUs (AMD EPYC).", "r²SCAN+rVV10 search for saddles and their ends in the DFT code, with the learned potential PET-MAD choosing the steps (112 atoms): 1,218 s on 16 vCPUs (AMD EPYC).", "rev-vdW-DF2 single point, with a search for lower electronic states, 2 runs (108 to 112 atoms): 75 to 106 s each on 16 vCPUs (AMD EPYC, Intel Xeon 6975P-C).", "RPBE single point, with a search for lower electronic states, 2 runs (108 to 112 atoms): 67 to 75 s each on 16 vCPUs (Intel Xeon, Intel Xeon 6975P-C).", "HSE06-D3(BJ) single point, with a search for lower electronic states, 2 runs (108 to 112 atoms): 23 to 25 s each on one H100.", "ωB97M-V single point, with a search for lower electronic states (112 atoms): 50 s on one H100.", "rev-vdW-DF2 single point of a molecule in the DFT code, with a search for lower electronic states (4 atoms): 20 s on 8 vCPUs (AMD EPYC).", "RPBE single point of a molecule in the DFT code, with a search for lower electronic states (4 atoms): 9 s on 8 vCPUs (AMD EPYC).", "HSE06-D3(BJ) single point of a molecule in the DFT code, with a search for lower electronic states (4 atoms): 22 s on 8 vCPUs (AMD EPYC).", "ωB97M-V single point of a molecule in the DFT code, with a search for lower electronic states (4 atoms): 47 s on 8 vCPUs (AMD EPYC).", "ωB97M-V single point, with a search for lower electronic states (108 atoms): 41 s on one H200.", "rev-vdW-DF2 single points on 3 structures in the DFT code, with a search for lower electronic states (112 atoms): 277 s on 16 vCPUs (AMD EPYC).", "RPBE single points on 3 structures in the DFT code, with a search for lower electronic states (112 atoms): 213 s on 16 vCPUs (AMD EPYC).", "HSE06-D3(BJ) single points on 3 structures in the DFT code, with a search for lower electronic states (112 atoms): 52 s on one H200.", "ωB97M-V single points on 3 structures in the DFT code, with a search for lower electronic states (112 atoms): 152 s on one H100.", "r²SCAN+rVV10 force constants by finite differences in the DFT code, 4 runs (108 to 112 atoms): 522 to 1,073 s each on 16 vCPUs (AMD EPYC).", "r²SCAN+rVV10 force constants by finite differences in the DFT code (4 atoms): 97 s on 8 vCPUs (AMD EPYC)."]}